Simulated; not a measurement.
{"formula": "FeCo2Sn3", "space_group": "Pmma", "property": "phonon-limited electrical resistivity", "method": {"name": "An attempt at harmonic phonons and their coupling to each spin's electrons by linear response in PBEsol, without spin–orbit coupling, and then at the Boltzmann equation with the spins held as they came out, whose result our own script scales to the converged plasma energies", "program": "dft"}, "notes": ["Magnons and disorder of the spins are left out. They add to the resistivity and mix the two spins' currents, the more so the nearer the ordering temperature is, which isn't calculated here.", "These numbers are for spins that are held in order, which can itself make directions differ. If the real crystal orders only below 300 K, or not at all, then at 300 K its current isn't polarised, and any disordered moments may scatter more than the phonons do.", "It's in PBEsol since we don't run r²SCAN's linear response on magnets.", "The remaining notes are on the crystal's structure and ground state.", "r²SCAN puts the magnetic metals Cr, Fe and Co too low in energy beside many of their compounds, so one that has been made can seem unstable, most of all where that element is among its competing phases. r²SCAN puts grey tin, the reference for Sn, about 0.1 eV per atom too far below white tin, the metal (against the real difference in Mehl et al., arXiv:2010.07168). So a metal's formation energy can be about 0.1 eV too high for each Sn atom, as our fit to measured intermetallics also finds, with a wide scatter. That changes its energy above the hull only where elemental Sn is a competing phase.", "r²SCAN can give a metal moments that are too large, or that the real one lacks, and can choose the wrong order."], "caution": "Some of these results are doubtful; see the notes after them.", "values": {"resistivity_300K_microohm_cm": null}, "structure": {"cell": {"a": 5.205, "b": 4.373, "c": 9.236}, "sites": [["Fe", "2a", 0, 0, 0], ["Co", "2c", 0, 0, 0.5], ["Co", "2e", 0.25, 0, 0.2432], ["Sn", "2e", 0.25, 0, 0.7427], ["Sn", "2f", 0.25, 0.5, 0.0876], ["Sn", "2f", 0.25, 0.5, 0.4153]], "relaxed_in": "r²SCAN", "starting_structure": "a calculated one, made by putting other elements into a structure from the Materials Project or the Crystallography Open Database and relaxing it with the learned potential PET-OMat"}, "ground_state": {"method": "r²SCAN", "program": "dft", "energy_above_hull_meV_per_atom": 141, "magnetic_order": "antiferromagnetic"}, "notes_on_the_results": {"notes": ["No value is given. PBEsol loses or turns 55% of its moments, so the response would be of another state than the ground state's. Either state may be the real one.", "The run's numbers follow all the same. They may be far off.", "The DFT code relaxed the crystal again in PBEsol, starting from the ground state's magnetic order, where its volume is 5.1% smaller and its cell's proportions change by 2%. The moments within its atoms' spheres are 63% below the ground state's. Linear response gave its harmonic phonons and their coupling to each spin's electrons, on a mesh that stands for a supercell 12 Å wide.", "With the spins held as they came out, the Boltzmann equation gives a perfect crystal 61.0 μΩ cm from phonons at 300 K, as the inverse of its mean conductivity. It is 234 along a, 23.5 along b and 422 along c. The mean free path, weighted by the current, is 4.56 nm.", "Carriers, in PBEsol: those of each spin have a plasma energy of 1.70 eV and 0.31 states per eV per atom, with λ = 0.41 and λ_tr = 0.33. λ_tr counts each collision by how much it turns the current.", "The two spins conduct alike along every direction, so the current isn't polarised.", "By Drude's formula, the resistivity is scaled from the plasma energies on the Fermi surface's mesh to the converged ones. On half as many points along each axis of that mesh, it differs by up to 12%. For any spin that carries much of the current, the full mesh's density of states is within 3% of the converged one. The phonons' own mesh wasn't refined. At q = (0, 0, 0.5), q = (0, 0.25, 0), q = (0, 0.25, 0.5), q = (0.5, 0, 0.5), q = (0.5, 0.25, 0) and q = (0.5, 0.25, 0.5) in the reciprocal axes of the cell that is given, where a distortion would double the magnetic cell, the phonons are merely interpolated, so an instability there could be missed.", "The remaining notes are on the crystal's structure and ground state.", "Another structure of this formula, one from OQMD in space group Cmmm, lies 9 meV per atom below the crystal."], "on_the_method": {"known_error": "It leaves out magnons and disorder of the spins, and in our tests it gave 0.24 to 0.79 times the measured resistivities of seven magnets that are ordered at 300 K, and Fe's current a polarisation of 21%, against 77% measured in a film (arXiv:2412.20531). Those runs had passed the checks that this one failed."}}, "run_times": {"this_property": ["PBEsol single point (24 atoms, 24 k-points, spin-polarised): 28 s on 4 vCPUs (Intel Xeon).", "PBEsol single point (24 atoms, 224 k-points, spin-polarised): 21 s on 16 vCPUs (AMD EPYC).", "PBEsol relaxation (24 atoms, 90 k-points, spin-polarised, 7 steps): 16 s on 16 vCPUs (AMD EPYC).", "PBEsol DFPT electron–phonon coupling with its ground state and Boltzmann resistivity (24 atoms, 108 k-points, 4-point q-mesh, 2,048-point fine k- and q-mesh, spin-polarised): 4.9 h on 60 vCPUs (AMD EPYC).", "Together these used 295 vCPU-hours."]}}